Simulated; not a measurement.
{"reaction": "Hf(NMe2)(OMe)3 → Hf(OMe)3 + NMe2", "what": "Loss of NMe2 from (dimethylamido)trimethoxohafnium as a radical, in the gas", "ligands": {"NMe2": "dimethylamido", "OMe": "methoxo"}, "about": "Each species is calculated as one uncharged molecule in vacuum, in its lowest form found, whatever its form in a real solid, liquid or vapour. Molecules are chosen to fill series, and some have never been made.", "series": ["Loss of NMe2 from M(NMe2)(OMe)3 as a radical, in the gas", "Loss of X from Hf(OMe)3X as a radical, in the gas", "Loss of NMe2 from Hf(NMe2)Z3 as a radical, in the gas", "Loss of NMe2 from Hf(NMe2)ₙ(OMe)₄₋ₙ as a radical, in the gas"], "method": {"program": "The DFT code, in Gaussian basis sets, with all electrons and scalar relativity (X2C).", "structures": "Shapes, conformers and spins were searched with the learned potential OrbMol-v2. The lowest few of each spin were then relaxed in PBE0-D3(BJ), which also gave the harmonic vibrations. That used x2c-TZVPPall on C and H, and the energies' basis on other atoms.", "energies": "Single points on those structures, each with a search for lower electronic states, in x2c-TZVPPall (quadruple zeta from K on) with added diffuse functions, and with no counterpoise correction. Open shells are unrestricted, and so is a singlet where that lowers it. Each species has the spin that is lowest in ωB97M-V, which is the main method. ωB97M(2) is a double hybrid. Its second-order term can fail badly for a partly filled d shell, above all in the first row.", "CCSD(T)": "On restricted Hartree–Fock orbitals, in x2c-TZVPPall, plus MP2's change on going to x2c-QZVPPall with added diffuse functions. Hf to Hg instead have cc-pwCVTZ-PP and cc-pwCVQZ-PP, with core potentials. The valence is correlated, with any shells just under it, and the rest is frozen. It isn't extrapolated to a complete basis.", "thermal_terms": "An ideal gas at 1 bar, of rigid rotors with PBE0-D3(BJ)'s unscaled harmonic vibrations. The entropy of modes under about 100 cm⁻¹ is damped by Grimme's formula. Only one conformer counts, so entropies and free energies of floppy molecules are rough. All the methods share these terms, and the spin–orbit shift.", "charges_and_bond_orders": "Intrinsic charges and spin populations come from the DFT code's own form of intrinsic atomic orbitals, and bond orders are Wiberg–Mayer indices in similar orbitals.", "spin_orbit_coupling": "Its shift is that of self-consistent two-component PBE0, in a triple-zeta basis with spin–orbit core potentials on heavy atoms. A light degenerate radical has its first-order lowering instead, and a free F, Cl or Br atom has its hydride's shift plus that lowering (an atom's from the DFT code's built-in PBE atom)."}, "check_against_measurements": "This reaction counts as unchecked, as the check had too few cases like it. On 30 measured transition metals' bond enthalpies (nearly all to F, Cl or methyl, and none of them to Zr or Hf), ωB97M-V is off by a mean of 18 kJ/mol (4.8%), and passes the marks that were set beforehand.", "check_of_the_search": "Of 139 random reactions that were searched again, with 2.5 times the effort and other random starts, 0 of 263 species and 2 of 32 saddles came out over 4 kJ/mol lower. The largest fall in a barrier was 41 kJ/mol (13%). The reaction enthalpies moved by a mean of 0.1 kJ/mol (0.04%). That leaves out 1 whose repeat hadn't ended.", "products_less_reactants": {"enthalpy_at_298_K_kJ_per_mol": {"ωB97M-V": 372.9, "PBE0-D3(BJ)": 356.1, "r²SCAN-D4": 346.4, "ωB97M(2)": 376.1, "CCSD(T)": 378.0}, "agreement": "The 5 values agree on its sign. They span 32 kJ/mol, or 8% of ωB97M-V's.", "its_parts_kJ_per_mol": {"ωB97M-V electronic energy": 382.3, "spin–orbit shift": 0.2, "PBE0-D3(BJ) zero-point energy": -10.6, "heating to 298 K": 1.0}, "PBE0-D3(BJ)_entropy_at_298_K_J_per_mol_K": 179, "ωB97M-V_Gibbs_energy_at_1_bar_kJ_per_mol": {"298 K": 319, "500 K": 281, "700 K": 243}, "D3(BJ)_dispersion's_part_of_PBE0's_value_kJ_per_mol": 13.9}, "the_broken_bond_in_PBE0-D3(BJ)": {"ligand": "NMe2", "distances_Å": {"Hf–N": 2.033}, "bond_order": 0.92, "relaxed_force_constant_N_per_m": 309, "ligand's_intrinsic_charge_e": -0.37, "ligand's_Bader_charge_e": -0.61, "electronic_energy_to_part_the_unrelaxed_fragments_kJ_per_mol": 388, "their_relaxation_afterwards_kJ_per_mol": {"the rest": -21, "the ligand": -1}}, "ceilings_on_the_rate": {"method": "A rough ceiling, as no path was searched: the equilibrium constant, times the rate at which the two products would rejoin if every collision of hard spheres 5 Å across did so, and at most kT/h. A barrier to rejoining, a change of spin or the need to line up makes the real rate lower, perhaps by powers of ten. It's the forward rate alone, in the high-pressure limit, so a small molecule at a reactor's pressure can be far slower, and a surface far faster. The rates aren't checked against measurements, and an error of 10 kJ/mol changes one 8-fold at 300 °C. The methods share their entropies, whose error can be tenfold too, and isn't in the spread.", "200 °C": {"log10_of_the_rate_per_s": {"ωB97M-V": -21.8, "PBE0-D3(BJ)": -19.9, "r²SCAN-D4": -18.9, "ωB97M(2)": -22.1, "CCSD(T)": -22.3}, "spread_across_methods_in_powers_of_ten": 3.5, "in_ωB97M-V": {"set_by": "the products' parting", "ΔH_kJ_per_mol": 371, "log10_of_the_prefactor_of_exp(−ΔH/RT)_per_s": 19.2}}, "300 °C": {"log10_of_the_rate_per_s": {"ωB97M-V": -14.6, "PBE0-D3(BJ)": -13.1, "r²SCAN-D4": -12.2, "ωB97M(2)": -14.9, "CCSD(T)": -15.0}, "spread_across_methods_in_powers_of_ten": 2.9, "in_ωB97M-V": {"set_by": "the products' parting", "ΔH_kJ_per_mol": 370, "log10_of_the_prefactor_of_exp(−ΔH/RT)_per_s": 19.1}}, "400 °C": {"log10_of_the_rate_per_s": {"ωB97M-V": -9.5, "PBE0-D3(BJ)": -8.2, "r²SCAN-D4": -7.5, "ωB97M(2)": -9.8, "CCSD(T)": -9.9}, "spread_across_methods_in_powers_of_ten": 2.4, "in_ωB97M-V": {"set_by": "the products' parting", "ΔH_kJ_per_mol": 369, "log10_of_the_prefactor_of_exp(−ΔH/RT)_per_s": 19.1}}}, "species": [{"species": "Hf(NMe2)(OMe)3", "name": "(dimethylamido)trimethoxohafnium", "formula": "C5H15HfNO3", "spin": "singlet", "starts_relaxed": {"by the learned potential": 32, "by DFT, until clearly higher": 1}, "in_PBE0-D3(BJ)": {"bonds_to_the_centre": [{"ligand": "NMe2", "count": 1, "distances_Å": {"Hf–N": 2.033}, "bond_order": 0.92, "relaxed_force_constant_N_per_m": 309, "ligand's_intrinsic_charge_e": -0.37}, {"ligand": "OMe", "count": 3, "distances_Å": {"Hf–O": 1.921}, "bond_order": 0.95, "relaxed_force_constant_N_per_m": 385, "ligand's_intrinsic_charge_e": -0.4}], "angles_degrees": {"N–Hf–O": [106, 107, 110], "O–Hf–O": [109, 111, 114]}, "centre's_charge_e": {"intrinsic": 1.53, "Bader": 2.62}, "dipole_moment_D": 0.46, "highest_filled_level_eV": -5.88, "orbital_gap_eV": 5.6, "zero_point_energy_kJ_per_mol": 537.9, "entropy_at_298_K_J_per_mol_K": 583, "strongest_harmonic_infrared_bands_[cm⁻¹,km/mol]": [[999, 161], [1225, 1356], [1266, 220], [2965, 256], [3000, 403]], "atoms_Å": "Hf 0.000 0.000 0.000; C 3.073 -0.365 -0.394; N 1.942 -0.339 0.497; C 2.318 -0.615 1.861; H 2.765 -0.137 -1.417; H 3.566 -1.348 -0.403; H 3.834 0.375 -0.104; H 1.449 -0.579 2.525; H 3.046 0.118 2.239; H 2.772 -1.612 1.969; C -1.494 -2.930 0.178; O -0.982 -1.650 0.057; H -0.691 -3.675 0.210; H -2.085 -3.030 1.095; H -2.144 -3.170 -0.670; C -1.336 1.996 2.263; O -0.729 1.189 1.317; H -0.640 2.234 3.074; H -1.670 2.939 1.817; H -2.210 1.499 2.700; C -0.205 1.217 -3.048; O 0.022 0.718 -1.776; H -0.610 2.233 -3.005; H -0.916 0.588 -3.596; H 0.729 1.248 -3.619"}}, {"species": "Hf(OMe)3", "name": "trimethoxohafnium", "formula": "C3H9HfO3", "spin": "doublet", "⟨S²⟩_in_ωB97M-V": 0.751, "starts_relaxed": {"by the learned potential": 32, "by DFT, until clearly higher": 1}, "in_PBE0-D3(BJ)": {"bonds_to_the_centre": [{"ligand": "OMe", "count": 3, "distances_Å": {"Hf–O": 1.909}, "bond_order": 1.01, "relaxed_force_constant_N_per_m": 411, "ligand's_intrinsic_charge_e": -0.38}], "angles_degrees": {"O–Hf–O": [120]}, "centre's_charge_e": {"intrinsic": 1.15, "Bader": 2.07}, "centre's_intrinsic_spin_population": 1.04, "dipole_moment_D": 0.01, "highest_filled_level_eV": -4.47, "orbital_gap_eV": 3.16, "zero_point_energy_kJ_per_mol": 324.6, "entropy_at_298_K_J_per_mol_K": 483, "strongest_harmonic_infrared_bands_[cm⁻¹,km/mol]": [[174, 31], [493, 152], [1222, 1393], [3010, 346], [3079, 203]], "atoms_Å": "Hf 0.000 0.000 0.000; C -3.050 -1.047 0.682; O -1.767 -0.606 0.394; H -3.733 -0.807 -0.138; H -3.430 -0.573 1.593; H -3.061 -2.131 0.830; C 1.439 -0.848 -2.841; O 0.834 -0.495 -1.644; H 0.697 -1.205 -3.563; H 2.171 -1.646 -2.682; H 1.959 0.009 -3.280; C 1.607 1.897 2.164; O 0.934 1.097 1.252; H 0.916 2.586 2.661; H 2.382 2.488 1.666; H 2.087 1.282 2.932"}}, {"species": "NMe2", "name": "dimethylaminyl radical", "formula": "C2H6N", "smiles": "C[N]C", "spin": "doublet", "⟨S²⟩_in_ωB97M-V": 0.754}], "run_times": ["search over shapes, conformers and spins, with the learned potential OrbMol-v2, 3 runs (9 to 25 atoms): 11 to 141 s each on 4 vCPUs (AMD EPYC).", "PBE0-D3(BJ) relaxations and vibrations, in the DFT code (25 atoms): 283 s on 16 vCPUs (AMD EPYC).", "single points in four functionals, with PBE0's charges and bond orders, in the DFT code (25 atoms): 154 s on 16 vCPUs (AMD EPYC).", "PBE0-D3(BJ) relaxations and vibrations, in the DFT code (16 atoms): 288 s on 8 vCPUs (AMD EPYC).", "single points in four functionals, with PBE0's charges and bond orders, in the DFT code (16 atoms): 140 s on 8 vCPUs (AMD EPYC).", "PBE0-D3(BJ) relaxations and vibrations, in the DFT code (9 atoms): 16 s on 4 vCPUs (AMD EPYC).", "single points in four functionals, with PBE0's charges and bond orders, in the DFT code (9 atoms): 31 s on 4 vCPUs (AMD EPYC).", "PBE0 single points without and with spin–orbit coupling, in the DFT code, 2 runs (16 to 25 atoms): 29 to 48 s each on 8 vCPUs (AMD EPYC).", "CCSD(T) in a triple-zeta basis, and MP2 in a quadruple-zeta one, in the DFT code (25 atoms): 38 s on one H100.", "CCSD(T) in a triple-zeta basis, and MP2 in a quadruple-zeta one, in the DFT code, in which at least one calculation stopped for want of memory (16 atoms): 110 s on 16 vCPUs (AMD EPYC).", "CCSD(T) in a triple-zeta basis, and MP2 in a quadruple-zeta one, in the DFT code (16 atoms): 1,003 s on 32 vCPUs (AMD EPYC).", "PBE0 single points without and with spin–orbit coupling, in the DFT code (9 atoms): 23 s on 4 vCPUs (AMD EPYC).", "CCSD(T) in a triple-zeta basis, and MP2 in a quadruple-zeta one, in the DFT code (9 atoms): 28 s on 8 vCPUs (AMD EPYC).", "PBE0-D3(BJ) single points of the two unrelaxed fragments, in the DFT code (16 atoms): 18 s on 8 vCPUs (AMD EPYC)."]}